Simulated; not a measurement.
{"formula": "PdAu2F6", "space_group": "P-1", "property": "electronic permittivity and Born charges", "method": {"name": "HSE06 perturbation theory, with the ions held, on the structure from r²SCAN+rVV10", "program": "dft", "known_error": "In our tests of HSE06 on 19 crystals without moments, the electronic permittivity was typically 2% from the measured one, and at worst 35% too low."}, "notes": ["The indices and the reflectance, at normal incidence, hold well below the gap and above the vibrations, and the polarisability is by Clausius and Mossotti's relation. A single permittivity is a mean over directions, and the single index and the reflectance follow from the mean electronic permittivity. The principal indices are listed lowest first, and the birefringence is their spread.", "Tensors have x along a and y in the plane of a and b, and a Born tensor is that of the atom at its site's listed position, with a row for each direction of the field. An element's sites are numbered in the structure's order.", "The structure's stability wasn't tested in HSE06.", "The values leave out spin–orbit coupling."], "caution": "Some of these results are doubtful; see the notes after them.", "values": {"electronic_permittivity": 4.25, "refractive_index": 2.06, "principal_refractive_indices": [1.673, 1.966, 2.465], "birefringence": 0.792, "reflectance_below_the_gap": 0.12, "electronic_polarisability_Å3_per_formula_unit": 15.6, "electronic_permittivity_tensor": [[3.67, -0.19, -1.15], [-0.19, 4.29, 1.06], [-1.15, 1.06, 4.79]], "born_charges_e": [{"site": "Pd", "mean": 2.28, "tensor": [[2.14, -0.57, -0.59], [-1.06, 2.45, -0.45], [-0.93, -0.03, 2.25]]}, {"site": "Au", "mean": 2.37, "tensor": [[2.32, 0.45, -0.7], [0.78, 2.52, 0.56], [-0.6, 0.56, 2.28]]}, {"site": "F1", "mean": -1.04, "tensor": [[-1.18, -0.71, 0.51], [-0.52, -0.81, 0.55], [0.58, 0.81, -1.11]]}, {"site": "F2", "mean": -0.89, "tensor": [[-0.98, -0.36, -0.12], [-0.7, -1.29, 0.18], [-0.26, -0.14, -0.41]]}, {"site": "F3", "mean": -1.59, "tensor": [[-1.23, 0.91, 0.6], [0.96, -1.64, -1.07], [0.75, -1.21, -1.89]]}]}, "structure": {"cell": {"a": 4.407, "b": 4.638, "c": 6.352, "alpha": 75.46, "beta": 91.36, "gamma": 90.79}, "sites": [["Pd", "1a", 0, 0, 0], ["Au", "2i", 0.4215, 0.5895, 0.6621], ["F", "2i", 0.0682, 0.3106, 0.7228], ["F", "2i", 0.2401, 0.139, 0.379], ["F", "2i", 0.3252, 0.7474, 0.9416]], "relaxed_in": "r²SCAN+rVV10", "starting_structure": "a calculated one from the Alexandria database"}, "ground_state": {"method": "r²SCAN+rVV10", "program": "dft", "energy_above_hull_meV_per_atom": 50, "magnetic_order": "none"}, "notes_on_the_results": {"notes": ["Light that passes straight through the layers has indices of 1.927 and 2.442, which differ by 0.515.", "Where the gap without exact exchange is narrow or closed, as it is here, HSE06's electronic permittivity can be far off.", "The remaining notes are on the crystal's structure and ground state.", "In r²SCAN+rVV10, a gap as narrow as this crystal's is often half the real one, or less."]}, "run_times": {"this_property": ["HSE06 single point (9 atoms, 72 k-points): 24 s on 16 vCPUs (Intel Xeon).", "HSE06 DFPT permittivity and Born charges with their ground state (9 atoms, 72 k-points, further k-points of its own for the field's response): 90 s on 16 vCPUs (Intel Xeon).", "Together these used 30 vCPU-minutes."]}}